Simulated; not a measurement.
{"formula": "Si", "space_group": "Fd-3m", "property": "effective masses", "method": {"name": "r²SCAN without spin–orbit coupling or phonons, as the bare bands' conductivity masses, averaged over each edge's carriers at 300 K", "program": "The DFT code and BoltzTraP2 26.3.1", "known_error": "In our tests against HSE06 with spin–orbit coupling, r²SCAN's mean masses were 8% off for the electrons of 12 semiconductors and 13% off for the holes of nine, which were mostly too light."}, "notes": ["The distance to the next band is the least at one k-point, among the states within 0.1 eV of the edge.", "The remaining notes are on the crystal's structure and ground state.", "A crystal with this formula and space group has been made, but this one began from another, predicted structure, and needn't have the same arrangement of atoms.", "The gap in r²SCAN is typically 20 to 30% too narrow, by our tests."], "caution": "Some of these results are doubtful; see the notes after them.", "structure": {"origin_choice": 2, "cell": {"a": 14.684}, "sites": [["Si", "8a", 0.125, 0.125, 0.125], ["Si", "32e", 0.217, 0.217, 0.217], ["Si", "96g", 0.0675, 0.0675, 0.3705]], "relaxed_in": "r²SCAN", "starting_structure": "a calculated one from the Open Quantum Materials Database"}, "values": {"electron_mass_mₑ": 0.86, "electron_density_of_states_mass_mₑ": 2.0, "effective_density_of_conduction_states_at_300_K_per_cm3": 7.4e+19, "conduction_bottom_at": "Γ", "distance_to_the_next_conduction_band_eV": 0.0, "hole_mass_mₑ": 0.59, "hole_density_of_states_mass_mₑ": 1.9, "effective_density_of_valence_states_at_300_K_per_cm3": 6.6e+19, "valence_top_at": "L", "distance_to_the_next_valence_band_eV": 0.02}, "measured": ["Measured on Si (phase not stated): electron mass 0.19 m_e (smallest effective mass).", "Measured on Si (phase not stated): electron mass 0.19 m_e (lowest value of the anisotropic mass).", "Measured on Si (diamond, Fd-3m): hole mass 0.5 m_e (298 K).", "Measured on Si (diamond, Fd-3m): hole mass 0.52 m_e (300 K)."], "ground_state": {"method": "r²SCAN", "program": "dft", "energy_above_hull_meV_per_atom": 82, "magnetic_order": "none"}, "notes_on_the_results": {"notes": ["Three bands meet at the conduction bottom.", "HSE06 puts the conduction bottom at L, so the electrons' masses may differ from these.", "The remaining notes are on the crystal's structure and ground state.", "Another structure of this formula, a measured one (COD 4104917) in space group Fd-3m too but with its atoms arranged differently, lies 82 meV per atom below the crystal."]}, "run_times": {"this_property": ["r²SCAN single point with band energies, 6 runs (34 atoms, 16 k-points): from 7 s (bands at 8 k-points) to 98 s (bands at 320 k-points) on 16 vCPUs (AMD EPYC), summing to 4.9 min.", "BoltzTraP2, band interpolation and Boltzmann transport (34 atoms, 13 bands, 394 irreducible k-points): 6 s on 4 vCPUs (AMD EPYC).", "Together these used 79 vCPU-minutes."]}}